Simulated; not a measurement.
{"formula": "La6CoRh2Pt", "space_group": "R3", "property": "orbital make-up of the electronic states", "method": {"name": "r²SCAN, with Löwdin's projections of the states", "program": "our DFT code", "known_error": "In our tests on 61 crystals, our DFT code and VASP agreed within 0.05 eV on a centre and 1 point on a share nine times in ten, but another choice of orbitals often changes a share by 10 to 60% of itself, and typically moves a centre by 0.1 eV, or by 0.3 for an early metal's d and 0.7 for a metal's p."}, "notes": ["Our DFT code projects the states on free atoms' orbitals, made orthogonal by Löwdin's method, and our own script averages over energy, so counts and shares are approximate.", "A shell's centre is the mean energy of the middle 80% of its filled states, over all its element's atoms, and its marks are the means around their 10% and 90% points. Its count includes its share of the bonds, so a formally empty shell has one too.", "Energies are from the Fermi level, and states are counted down to −12 eV, or −17 for La 5d. A shell may have gaps between its marks, so its centre is a mean and needn't be a level. Weight in a distant band can pull a mark far out, and the centre too.", "Densities of states are of both spins, and are converged to about 5%, except beside narrow peaks and in dips. Those at the Fermi level are averaged over about 0.1 eV, so beside a steep edge they take in its tail.", "The rest of the states lies in shells that aren't named, such as most elements' outer s, or in no orbital, as between the atoms. Most metals' empty p shells aren't projected on, so their neighbours' counts and shares take in part of that weight.", "The d shell of La is wide enough to take in part of the neighbours' states, so its weight in the filled states and at the Fermi level can be too high.", "The f shell of La is empty in the free atom, so its count is mixed in from other states, and its weight in the filled states and at the Fermi level depends much on the projection.", "These states are calculated without spin–orbit coupling, which would split Pt 5d.", "The remaining notes are on the crystal's structure and ground state.", "r²SCAN puts the magnetic metals Cr, Fe and Co too low in energy beside many of their compounds, so one that has been made can seem unstable, most of all where that element is among its competing phases."], "structure": {"cell": {"a": 7.163, "c": 19.775}, "sites": [["La", "9b", 0.0036, 0.6621, 0], ["La", "9b", 0.0158, 0.3419, 0.1626], ["Co", "3a", 0, 0, 0.4088], ["Rh", "3a", 0, 0, 0.2503], ["Rh", "3a", 0, 0, 0.7545], ["Pt", "3a", 0, 0, 0.9119]], "relaxed_in": "r²SCAN", "starting_structure": "a calculated one from the Alexandria database"}, "values": {"filled_shells": {"La 5d": {"electrons_per_atom": 2.1, "centre_eV": -2.01, "lower_mark_eV": -3.9, "upper_mark_eV": -0.4}, "La 4f": {"electrons_per_atom": 0.2, "centre_eV": -1.96, "lower_mark_eV": -3.6, "upper_mark_eV": -0.4}, "Co 3d": {"electrons_per_atom": 8.0, "centre_eV": -1.53, "lower_mark_eV": -2.1, "upper_mark_eV": -1.2}, "Rh 4d": {"electrons_per_atom": 8.3, "centre_eV": -2.71, "lower_mark_eV": -3.3, "upper_mark_eV": -1.9}, "Pt 5d": {"electrons_per_atom": 8.9, "centre_eV": -3.84, "lower_mark_eV": -4.1, "upper_mark_eV": -2.8}}, "states_at_the_fermi_level_per_eV_per_atom": 0.71, "mean_states_per_eV_per_atom_in_ranges_from_the_fermi_level": {"−1.5 to 0 eV": 0.77, "−0.3 to 0 eV": 0.48, "0 to 0.3 eV": 0.87, "0 to 1.5 eV": 1.3}, "shares_at_the_fermi_level_percent": {"La 5d": 61, "La 4f": 7, "Co 3d": 5, "Rh 4d": 5, "Pt 5d": 1, "the rest": 21}, "states_at_the_fermi_level_per_eV_per_atom_of_its_element": {"La 5d": 0.73, "La 4f": 0.08, "Co 3d": 0.36, "Rh 4d": 0.17, "Pt 5d": 0.1}}, "ground_state": {"method": "r²SCAN", "program": "our DFT code", "energy_above_hull_meV_per_atom": 81, "magnetic_order": "none"}, "notes_on_the_results": {"notes": ["Within 1.5 eV of the Fermi level the density of states, per eV and atom and averaged over about 0.1 eV, is highest (2.94) at the lower end of that range. Within 1.5 eV of the Fermi level it is lowest (0.40) at −0.15 eV."]}, "run_times": {"this_property": ["Our DFT code, r²SCAN single point with density of states (10 atoms, 6×6×6 k-mesh, 11×11×11 k-mesh for the density of states): 93 s on 16 vCPUs (AMD EPYC)."]}}